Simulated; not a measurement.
{"formula": "RhSi4As4", "space_group": "P1", "property": "electric field gradients and quadrupole couplings", "method": {"name": "r²SCAN", "program": "dft", "known_error": "In our tests on 74 crystals, 83 quadrupole couplings of various elements lay typically 10% from the measured ones, and within 25% four times in five, though small ones can be far off."}, "notes": ["The gradients are for atoms at rest. Vzz is the tensor's principal value of largest size. A coupling is the size of eQVzz/h, for the isotope's tabulated quadrupole moment Q (Stone, IAEA, INDC(NDS)-0833, 2021). A site's number counts its element's sites in the structure's order."], "caution": "Some of these results are doubtful; see the notes after them.", "structure": {"cell": {"a": 5.179, "b": 5.954, "c": 6.437, "alpha": 84.53, "beta": 68, "gamma": 70.01}, "sites": [["Rh", "1a", 0, 0, 0], ["Si", "1a", 0.2381, 0.3696, 0.4386], ["Si", "1a", 0.3464, 0.6197, 0.8939], ["Si", "1a", 0.6851, 0.7969, 0.2265], ["Si", "1a", 0.8517, 0.9895, 0.703], ["As", "1a", 0.1679, 0.0396, 0.3261], ["As", "1a", 0.3431, 0.2497, 0.7696], ["As", "1a", 0.6282, 0.4359, 0.1271], ["As", "1a", 0.7651, 0.6693, 0.575]], "relaxed_in": "r²SCAN", "starting_structure": "a calculated one from the Open Quantum Materials Database"}, "values": {"sites": {"Rh": {"Vzz_1e21_V_per_m2": -1.93, "asymmetry": 0.95}, "Si1": {"Vzz_1e21_V_per_m2": 1.24, "asymmetry": 0.22}, "Si2": {"Vzz_1e21_V_per_m2": -4.81, "asymmetry": 0.56}, "Si3": {"Vzz_1e21_V_per_m2": -4.36, "asymmetry": 0.25}, "Si4": {"Vzz_1e21_V_per_m2": -4.54, "asymmetry": 0.15}, "As1": {"Vzz_1e21_V_per_m2": -4.88, "asymmetry": 0.4, "Vzz_axis": "at 69° to its shortest bond (to Si)", "isotope": "75As", "quadrupole_coupling_size_MHz": 36.7, "highest_NQR_line_MHz": 18.8}, "As2": {"Vzz_1e21_V_per_m2": -5.72, "asymmetry": 0.55, "Vzz_axis": "at 78° to its shortest bond (to Si)", "isotope": "75As", "quadrupole_coupling_size_MHz": 43.0, "highest_NQR_line_MHz": 22.6}, "As3": {"Vzz_1e21_V_per_m2": 6.57, "asymmetry": 0.58, "Vzz_axis": "towards a neighbouring Si", "isotope": "75As", "quadrupole_coupling_size_MHz": 49.4, "highest_NQR_line_MHz": 26.0}, "As4": {"Vzz_1e21_V_per_m2": 5.25, "asymmetry": 0.74, "Vzz_axis": "towards a neighbouring Si", "isotope": "75As", "quadrupole_coupling_size_MHz": 39.5, "highest_NQR_line_MHz": 21.5}}}, "ground_state": {"method": "r²SCAN", "program": "dft", "energy_above_hull_meV_per_atom": 77, "magnetic_order": "none"}, "notes_on_the_results": {"notes": ["By Löwdin's projections, As2's p orbital along the axis of Vzz holds 1.29 electrons, and the two across it 1.11 each on average; As3's p orbital along the axis of Vzz holds 1.09 electrons, and the two across it 1.21 each on average; As4's p orbital along the axis of Vzz holds 1.12 electrons, and the two across it 1.19 each on average. These counts move charge from anions to cations, so they compare only between sites with like neighbours, and to about 0.03 electron. In our tests an imbalance of under 0.2 electron followed the gradient poorly.", "At Rh, Si1, Si2, Si3 and Si4, a coarser mesh of k-points may change the gradient by up to a quarter, or by 0.04 × 10²¹ V/m² where it is small.", "Where the asymmetry is near 1, Vzz's sign and axis say little."]}, "run_times": {"this_property": ["r²SCAN single point with electric field gradients, 2 runs (9 atoms): 46 s (1,080 k-points) and 84 s (2,560 k-points) on 16 vCPUs.", "r²SCAN single point (9 atoms, 560 k-points): 31 s on 16 vCPUs (AMD EPYC).", "Together these used 43 vCPU-minutes."]}}